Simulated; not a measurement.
{"formula": "GdFe2Ge2", "space_group": "I4/mmm", "property": "Bader charges", "method": {"name": "r²SCAN, with Bader's analysis of the density", "program": "our DFT code", "known_error": "In our tests on over 100 crystals, our DFT code's and VASP's mean charges of an element differed by 0.01 e in the median, and by about 0.3 e at most, in perchlorates, where our DFT code's match a calculation with all the electrons."}, "notes": ["A Bader charge is not an oxidation state: in a salt it's usually smaller, and in an alloy it also counts how the atoms share the space.", "Our own script averages the atoms' charges, and gives any maximum of the density on a bond between two like atoms of a non-metal or metalloid to those atoms.", "Electrons between the atoms, as in an electride, count as an atom's unless the density has a maximum there.", "The remaining notes are on the crystal's structure and ground state.", "r²SCAN can give a metal moments that are too large, or that the real one lacks, and can choose the wrong order."], "caution": "The crystal's structure or ground state is in some doubt; see the notes after the results.", "values": {"mean_charges_e": {"Gd": 1.54, "Fe": 0.17, "Ge": -0.94}, "mean_basin_volumes_Å3": {"Gd": 17.2, "Fe": 13.7, "Ge": 19.9}}, "structure": {"cell": {"a": 3.932, "c": 10.925}, "sites": [["Gd", "2a", 0, 0, 0], ["Fe", "4d", 0, 0.5, 0.25], ["Ge", "4e", 0, 0, 0.3844]], "relaxed_in": "r²SCAN", "starting_structure": "a calculated one from the Materials Project"}, "ground_state": {"method": "r²SCAN", "program": "our DFT code", "energy_above_hull_meV_per_atom": 0, "magnetic_order": "ferromagnetic", "kind_of_order_is_decided_in_this_method": false}, "notes_on_the_results": {"notes": ["The remaining notes are on the crystal's structure and ground state.", "The magnetic order is undecided, since the lowest states are too close to rank with confidence."]}, "run_times": {"this_property": ["Our DFT code, r²SCAN single point with Bader charges (5 atoms, 972 k-points, spin-polarised): 46 s on 4 vCPUs (AMD EPYC)."]}}